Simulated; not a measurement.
{"formula": "YSc2Sb", "space_group": "Cmcm", "property": "electric field gradients and quadrupole couplings", "method": {"name": "r²SCAN+rVV10", "program": "dft", "known_error": "In our tests on 74 crystals, none a known magnet or with a U, 83 quadrupole couplings lay typically 10% from the measured ones, but small ones can be far off, and in four salts with nearly degenerate d orbitals Fe's Mössbauer splittings were mostly 1.6 to 3 times too large."}, "notes": ["The gradients are for atoms at rest. Vzz is the tensor's principal value of largest size. A coupling is the size of eQVzz/h, for the isotope's tabulated quadrupole moment Q (Stone, IAEA, INDC(NDS)-0833, 2021). A site's number counts its element's sites in the structure's order.", "Spin–orbit coupling is left out, which can move the gradients at and beside Sb. In our tests it moved some heavy elements' by next to nothing, and Bi's in Bi₂Se₃ by over half.", "The gradients are those of the magnetic state, whose order, uneven filling of the orbitals or slight distortion can give a site a gradient or an asymmetry that the structure's symmetry forbids. Where it makes a site's atoms differ, the largest is given. An NQR line leaves out the hyperfine field of that order, which would split it.", "The remaining notes are on the crystal's structure and ground state.", "r²SCAN+rVV10 can give a metal moments that are too large, or that the real one lacks, and can choose the wrong order."], "caution": "Some of these results are doubtful; see the notes after them.", "structure": {"cell": {"a": 4.312, "b": 21.345, "c": 4.407}, "sites": [["Y", "4c", 0, 0.1934, 0.25], ["Sc", "4c", 0, 0.5577, 0.25], ["Sc", "4c", 0, 0.9445, 0.25], ["Sb", "4c", 0, 0.3406, 0.25]], "relaxed_in": "r²SCAN+rVV10", "starting_structure": "a calculated one from the Alexandria database"}, "values": {"sites": {"Y": {"Vzz_1e21_V_per_m2": -4.3, "asymmetry": 0.04}, "Sc1": {"Vzz_1e21_V_per_m2": -1.56, "asymmetry": 0.56, "isotope": "45Sc", "quadrupole_coupling_size_MHz": 8.3, "highest_NQR_line_MHz": 1.72}, "Sc2": {"Vzz_1e21_V_per_m2": 1.38, "asymmetry": 0.75, "isotope": "45Sc", "quadrupole_coupling_size_MHz": 7.32, "highest_NQR_line_MHz": 1.47}, "Sb": {"Vzz_1e21_V_per_m2": 1.52, "asymmetry": 0.6, "Vzz_axis": "along b (towards a neighbouring Y)", "isotope": "121Sb", "quadrupole_coupling_size_MHz": 19.9, "highest_NQR_line_MHz": 5.63}}}, "ground_state": {"method": "r²SCAN+rVV10", "program": "dft", "energy_above_hull_meV_per_atom": 16, "magnetic_order": "antiferromagnetic"}, "notes_on_the_results": {"notes": ["By Löwdin's projections, Sb's p orbital along the axis of Vzz holds 1.35 electrons, and the two across it 1.34 each on average. These counts move charge from anions to cations, so they compare only between sites with like neighbours, and to about 0.03 electron. In our tests an imbalance of under 0.2 electron followed the gradient poorly.", "At Y, Sc1 and Sc2, a coarser mesh of k-points may change the gradient by up to a quarter, or by 0.04 × 10²¹ V/m² where it is small."]}, "run_times": {"this_property": ["r²SCAN+rVV10 single point with electric field gradients, 2 runs (16 atoms, spin-polarised): 76 s (210 k-points) and 2.2 min (480 k-points) on 16 vCPUs (AMD EPYC).", "r²SCAN+rVV10 single point (16 atoms, 240 k-points, spin-polarised): 1.8 min on 16 vCPUs (AMD EPYC).", "Together these used 85 vCPU-minutes."]}}